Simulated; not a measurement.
{"formula": "GdZnTl", "space_group": "P6_3/mmc", "property": "relaxed structure and formation energy", "method": {"name": "r²SCAN", "program": "our DFT code", "known_error": "On alloys and other crystals with few anions or none in our tests, it missed measured formation enthalpies by 0.05 eV per atom and volumes by 1.5% on average. Its competing phases and elements may have used one too. Put on one zero, their energies agreed within 0.13 meV per atom in nine of ten, but about one magnetic run in fifty ended in another state."}, "notes": ["A learned potential took the relaxation's first steps, and DFT finished it. No distortion of lower symmetry was looked for, except any that an order of spins or orbitals brings, so the crystal may be unstable against one.", "The values with spin–orbit coupling rest on a further run, with no atom moved and the spins started along c. All the others leave it out. In our tests on six compounds, our DFT code and VASP differed by 0.01 eV per atom on average in the coupling's effect on the formation energy.", "The hull is built from a list of measured and predicted phases of these elements, in the same method. Most of those were relaxed by a learned potential and then loosely by DFT, which in a few left the potential's cell as it was.", "Without spin–orbit coupling, which lowers free atoms of Tl, Pb, Bi and Po, the cohesive energy is too high.", "The states at the Fermi level are averaged over about 0.1 eV.", "A real form can lie above another if it is made at high pressure or temperature. DFT can also misrank two forms, as r²SCAN puts rutile above anatase, and hcp Co above bcc.", "r²SCAN can choose the wrong magnetic order in a metal."], "caution": "Some of these results are doubtful; see the notes after them.", "structure": {"cell": {"a": 4.704, "c": 7.272}, "sites": [["Gd", "2a", 0, 0, 0], ["Zn", "2c", "1/3", "2/3", 0.25], ["Tl", "2d", "1/3", "2/3", 0.75]], "relaxed_in": "r²SCAN", "before_relaxation": {"source": "a calculated one from the Materials Project", "space_group": "P6_3/mmc", "cell": {"a": 4.714, "c": 7.247}, "sites": [["Gd", "2a", 0, 0, 0], ["Zn", "2c", "1/3", "2/3", 0.25], ["Tl", "2d", "1/3", "2/3", 0.75]]}}, "values": {"formation_energy_eV_per_atom": -0.387, "energy_above_hull_meV_per_atom": 40, "cohesive_energy_eV_per_atom": 2.91, "band_gap_eV": 0.0, "states_at_fermi_level_per_eV_per_atom": 0.44, "unenhanced_sommerfeld_coefficient_mJ_per_K2_per_mol_of_atoms": 1.03, "density_g_per_cm3": 10.18, "volume_Å3_per_atom": 23.23, "magnetic_order": "ferromagnetic", "kind_of_order_is_decided_in_this_method": false, "net_moment_μB_per_formula_unit": 7.5, "formation_energy_with_spin_orbit_eV_per_atom": -0.427, "band_gap_with_spin_orbit_eV": 0.0, "states_at_fermi_level_with_spin_orbit_per_eV_per_atom": 0.4, "dimensions_of_bonding": 3, "is_polar": false, "nearest_neighbours_Å": {"Zn–Tl": 2.72, "Gd–Zn": 3.27}, "neighbours": {"Gd": "6 Zn at 3.27 Å, 6 Tl at 3.27 Å and 2 Gd at 3.64 Å", "Zn": "3 Tl at 2.72 Å and 6 Gd at 3.27 Å", "Tl": "3 Zn at 2.72 Å and 6 Gd at 3.27 Å"}, "lowest_mixture_of_other_formulas": [{"formula": "GdZn5", "space_group": "P6/mmm", "share_of_atoms": 0.4, "formation_energy_eV_per_atom": -0.329}, {"formula": "GdTl", "space_group": "P4/mmm", "share_of_atoms": 0.333, "formation_energy_eV_per_atom": -0.479, "structure_is_from": "the Materials Project"}, {"formula": "Gd3Tl5", "space_group": "Cmcm", "share_of_atoms": 0.267, "formation_energy_eV_per_atom": -0.4, "structure_is_by_analogy": true}], "energy_above_that_mixture_meV_per_atom": 10}, "repeats": [{"of": "relaxation and ground state", "report": ["VASP relaxed GdZnTl again in r²SCAN, from our DFT code's structure but with its own starting spins, with VASP's own PAW files and energies of the elements. Our DFT code's values are in brackets.", "It has space group P6_3/mmc, with a = 4.702 Å (4.704 Å), c = 7.289 Å (7.272 Å).", "Formation energy: −0.389 eV per atom (−0.387).", "Volume: 23.26 Å³ per atom (23.23).", "Gap: 0.00 eV (0.00).", "Net moment: 7.48 μB per formula unit (7.50).", "Largest site moment: 7.26 μB (7.27).", "Magnetism: undecided, since the lowest states are too close to rank with confidence. One has opposed spins and no net moment, and the results here are for another, which is ferromagnetic, with a net moment of 7.48 μB per formula unit (μ₀M = 1.249 T). The moments within atomic spheres, whose radii are about 0.4 of each atom's shortest bond and so grow with it, are Gd 7.26 μB.", "This is the lowest state found from six collinear starts. On the structure relaxed from parallel spins, rougher runs with fewer k-points give the states these energies in meV per Gd, by the share of Gd–Gd pairs that are opposed: parallel, 0; none at 3.66 Å and 2/3 at 4.69 Å, +4.8; half at 3.66 Å and none at 4.69 Å, +30; half at 3.66 Å and 2/3 at 4.69 Å, +39; all at 3.66 Å and none at 4.69 Å, +58. With each relaxed and with the full k-points, the best other state lies 2.8 meV per Gd higher. The list leaves out further states, from +66 up."], "run_times": {"this_calculation": ["The learned potential PET-OMat, finite-difference Hessian to precondition DFT's relaxation, 7 runs: from 7 s to 13 s (both of those: 6 atoms) on 4 vCPUs, summing to 73 s."]}}], "notes_on_the_results": {"notes": ["The formation energy is relative to ferromagnetic hcp Gd, hcp Zn and hcp Tl.", "The crystal lies 40 meV per atom above another structure of this formula, one from OQMD in space group P6_3mc. That structure has a formation energy of −0.427 eV per atom and 23.4 Å³ per atom, and is listed with 6 atoms in its primitive cell. On its own mesh of k-points, that structure's gap is zero in r²SCAN.", "The relaxed crystal is itself among the listed phases, one from the Materials Project, and the Materials Project or the COD lists a sample in its space group.", "The magnetic order is undecided, since the lowest states are too close to rank with confidence."]}, "run_times": {"relaxation_and_ground_state": ["Our DFT code, r²SCAN single point, 8 runs (spin-polarised): from 10 s (6 atoms, 100 k-points) to 23 s (12 atoms, 192 k-points, light settings) on 4 vCPUs (AMD EPYC), summing to 2.1 min.", "Our DFT code, r²SCAN single point, 5 runs (12 atoms, spin-polarised): from 9 s (160 k-points, light settings) to 65 s (324 k-points) on 16 vCPUs, summing to 2.0 min.", "Our DFT code, r²SCAN relaxation, 5 runs (spin-polarised): from 11 s (6 atoms, 384 k-points, 5 steps) to 44 s (12 atoms, 324 k-points, 4 steps) on 16 vCPUs (AMD EPYC), summing to 2.0 min.", "Our DFT code, r²SCAN relaxation (6 atoms, 320 k-points, spin-polarised, 6 steps): 47 s on 16 vCPUs (AMD EPYC).", "Our DFT code, r²SCAN single point (6 atoms, 756 k-points, spin-polarised): 53 s on 4 vCPUs (AMD EPYC).", "Our DFT code, r²SCAN single point with band energies (6 atoms, 756 k-points, bands at 138 k-points, spin-polarised): 16 s on 16 vCPUs (AMD EPYC).", "Our DFT code, r²SCAN single point with density of states (6 atoms, 144 k-points, 1,152-point k-mesh for the density of states, spin-polarised): 21 s on 4 vCPUs (AMD EPYC).", "Our DFT code, r²SCAN+SOC single point with density of states (6 atoms, 144 k-points, 1,152-point k-mesh for the density of states): 61 s on 16 vCPUs (AMD EPYC).", "Together these used 1.8 vCPU-hours."]}}